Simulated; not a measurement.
{"formula": "BaSeS2", "space_group": "C2/c", "property": "refractive index and optical absorption", "method": {"name": "r²SCAN+rVV10 by independent particles, moved to HSE06's gap, without excitons, local fields, phonons or spin–orbit coupling", "program": "dft", "known_error": "In our tests on 54 crystals with direct gaps over 1.2 eV, it missed the refractive index measured below the gap by 3% on average, while Abbe numbers were about a quarter too high, and absorption near the edge was often only half the measured."}, "notes": ["Local fields, which are strong in a molecule or a molecular ion, would lower the index most along its bonds, and can halve the birefringence.", "The onsets share the error of HSE06's gap. In our tests on 150 semiconductors to which it gave 1 to 4 eV, HSE06 missed the measured gap by 0.3 eV on average, and was up to about 1 eV too narrow in ionic ones.", "Coordinates of k are in the reciprocal axes of the conventional cell."], "caution": "Some of these results are doubtful; see the notes after them.", "structure": {"cell": {"a": 6.628, "b": 9.557, "c": 7.097, "beta": 80.9}, "sites": [["Ba", "4e", 0, 0.1974, 0.25], ["Se", "4e", 0, 0.7988, 0.25], ["S", "8f", 0.2366, 0.0676, 0.5749]], "relaxed_in": "r²SCAN+rVV10", "starting_structure": "a calculated one from the Alexandria database"}, "values": {"refractive_index_at_long_wavelengths": 2.39, "electronic_permittivity": 5.73, "refractive_index_at_589_nm": 2.6, "refractive_index_at_589_nm_by_polarisation": {"at 35° from c": 2.28, "along b": 2.49, "at 45° from a": 2.98}, "birefringence_at_long_wavelengths": 0.545, "birefringence_at_589_nm": 0.705, "abbe_number": null, "onset_of_direct_absorption_at_1_per_μm_eV": 2.01, "onset_above_band_gap_eV": 0.4, "onset_of_direct_absorption_at_10_per_μm_eV": 3.18, "direct_absorption_at_589_nm_per_μm": 1.1, "efficiency_of_an_ideal_solar_cell_0.5_μm_thick_by_direct_absorption_percent": 15.7}, "ground_state": {"method": "r²SCAN+rVV10", "program": "dft", "energy_above_hull_meV_per_atom": 90, "magnetic_order": "none"}, "notes_on_the_results": {"notes": ["Every transition is moved up by 0.73 eV, which makes the least direct gap 1.94 eV, as in HSE06. The band gap in HSE06 is 1.61 eV, and without phonons nothing is absorbed between the two.", "The transition across r²SCAN+rVV10's least direct gap, at a point near k = (0, 0.91, 0), is weak: its Kane energy 2|p|²/m is 0.27 eV, as a mean over polarisations. The first transition at that point whose mean Kane energy is 1 eV or more lies 1.59 eV higher.", "Some polarisation reaches 1 per μm at 1.94 eV, and at 2.46 eV all of them do, a spread of 0.53 eV. The first polarisation lies at 39° from c and the last along b, 90° apart.", "Up to 9 eV, the mean ε₂, smoothed by 0.1 eV, has peaks of 6.5 at 4.6 eV and 8.6 at 7.5 eV.", "Light of 589 nm lies above the direct gap, so the index there is the real part of a complex one, which we haven't tested and which can change fast with the wavelength. The mean index rises by 0.1288 from 656 to 486 nm, for an Abbe number of 12.4, which doesn't count, since the crystal absorbs at or near those wavelengths.", "Sunlight (AM1.5G) offers 25.0 mA/cm² above the band gap of 1.61 eV, of which a film 500 nm thick on a mirror, with no reflection at its front, absorbs 13.1 by direct transitions. With only the radiative loss of a perfect absorber with that gap, a film's efficiency would be 15.7%. With so indirect a gap a real film also absorbs with a phonon's help, as silicon does, and could be far more efficient.", "The remaining notes are on the crystal's structure and ground state.", "The crystal's relaxation moved far from the starting structure.", "The crystal lies 90 meV per atom above another structure of this formula, one from OQMD in space group P-42_1m.", "At its size, the gap in r²SCAN+rVV10 is typically 20 to 40% too narrow, by our tests, and can be under half the real one."]}, "run_times": {"this_property": ["HSE06 single point with band energies (8 atoms, 63 k-points, bands at 3 k-points): 19 s on 16 vCPUs (AMD EPYC).", "r²SCAN+rVV10 single point with independent-particle optics (8 atoms, 180 k-points, 88 bands, k·p interpolation between the k-points): 41 s on 4 vCPUs (AMD EPYC).", "r²SCAN+rVV10 single point with independent-particle optics (8 atoms, 180 k-points, 1 k-point for the optics, 23 empty bands): 24 s on 4 vCPUs (AMD EPYC).", "Together these used 9.4 vCPU-minutes."]}}